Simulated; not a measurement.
{"formula": "ZnF2", "space_group": "P4_2/mnm", "property": "the elastic constants, and the bulk, shear and Young's moduli", "method": {"name": "small strains, starting from the crystal as relaxed in SCAN", "program": "VASP 6.6.1", "run_in": "SCAN", "as_run": ["VASP strained the relaxed crystal, in SCAN."], "in_general": "The cell is strained slightly along each independent direction, its atoms are relaxed, and the elastic constants are read from the stresses, in the ground state's own method and magnetic order. The moduli are Hill's means for a dense polycrystal at 0 K. They say how a perfect crystal gives at first, and nothing of when it yields or breaks. Our DFT code, VASP or ABINIT gives the forces and stresses, and our own scripts fit the constants to them. Outside our DFT code they also relax the atoms, and they correct VASP's stress for its cutoff."}, "notes": ["VASP strained the relaxed crystal, in SCAN."], "structure": {"cell": {"a": 4.697, "c": 3.115}, "sites": [["Zn", "2a", 0, 0, 0], ["F", "4f", 0.3031, 0.3031, 0]], "relaxed_in": "SCAN", "starting_structure": "a measured one from the Crystallography Open Database"}, "values": {"bulk_modulus_in_GPa": 124, "shear_modulus_in_GPa": 43, "Young's_modulus_in_GPa": 116}, "notes_on_the_results": {"notes": ["Elastic constants in GPa (atoms relaxed under strains of about 1%, x along a and y in the plane of a and b): C₁₁ = 144, C₁₂ = 106, C₁₃ = 103, C₃₃ = 234, C₄₄ = 40.7, C₆₆ = 89.8.", "A polycrystal, by Hill's mean: bulk modulus 124 GPa, shear modulus 43.0 GPa, Young's modulus 116 GPa, Poisson's ratio 0.35."]}, "run_times": {"this_calculation": ["The learned potential PET-OMat, finite-difference Hessian to precondition DFT's relaxation, 4 runs (6 atoms): 9 to 10 s each on 4 vCPUs (AMD EPYC), summing to 38 s.", "VASP, SCAN relaxation in a fixed cell for the elastic constants, 4 runs (6 atoms, 250 k-points): from 1.8 min (2 steps) to 4.0 min (4 steps) on 16 vCPUs (AMD EPYC), summing to 11 min.", "Together these used 3.0 vCPU-hours."]}}